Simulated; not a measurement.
{"formula": "Pd6AuSn2", "space_group": "C2/m", "property": "Mössbauer parameters", "of": {"nucleus": "119Sn"}, "method": {"name": "r²SCAN", "program": "dft", "known_error": "In our tests its isomer shifts missed 27 measured ones by 0.12 mm/s on average, and its splittings were typically a quarter off, and too large for tin(II)."}, "notes": ["The parameters are for atoms at rest. Velocities are for the γ ray of 23.87 keV. The splitting has the sign of eQVzz, for the excited level's tabulated quadrupole moment Q of −132 mb (Stone, IAEA, INDC(NDS)-0833, 2021).", "The isomer shift is against CaSnO₃ or SnO₂, from the density at the nucleus by a straight line that is fitted to the measured shifts of 27 sites. How well it ranks similar crystals hasn't been tested.", "Spin–orbit coupling is left out, which can move the gradients at and beside Au and Sn. In our tests it moved some heavy elements' by next to nothing, and Bi's in Bi₂Se₃ by over half."], "values": {"sites": {"Sn": {"isomer_shift_mm_per_s": 1.53, "quadrupole_splitting_mm_per_s": -0.04, "Vzz_1e21_V_per_m2": 0.53, "asymmetry": 0.35, "Vzz_axis": "at 47° to its shortest bond (to Pd)"}}}, "structure": {"cell": {"a": 7.615, "b": 4.635, "c": 8.349, "beta": 94.33}, "sites": [["Pd", "4i", 0.0011, 0, 0.3292], ["Pd", "4i", 0.3305, 0, 0.5529], ["Pd", "4i", 0.3331, 0, 0.8922], ["Au", "2a", 0, 0, 0], ["Sn", "4i", 0.3383, 0, 0.2365]], "relaxed_in": "r²SCAN", "starting_structure": "a calculated one from the Alexandria database"}, "ground_state": {"method": "r²SCAN", "program": "dft", "energy_above_hull_meV_per_atom": 58, "magnetic_order": "none"}, "notes_on_the_results": {"notes": ["At Sn, a coarser mesh of k-points changes the quadrupole splitting by 0.01 mm/s.", "By Löwdin's projections, Sn's valence shell holds 1.36 s and 2.70 p electrons, of which the p orbital along the axis of Vzz holds 0.90 electrons, and the two across it 0.90 each on average. These counts move charge from anions to cations, so they compare only between sites with like neighbours, and to about 0.03 electron. In our tests an imbalance of under 0.2 electron followed the gradient poorly. In a few test crystals an s electron was worth about +3.6 mm/s of shift, and a p electron −0.4."]}, "run_times": {"this_property": ["r²SCAN single point with electric field gradients, 2 runs (9 atoms): 19 s (1,296 k-points) and 20 s (2,625 k-points) on 16 vCPUs (AMD EPYC).", "r²SCAN single point (9 atoms, 605 k-points): 10 s on 16 vCPUs (AMD EPYC).", "Together these used 13 vCPU-minutes."]}}